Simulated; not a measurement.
{"material": "Ti₃Pd₅ on Ge(001)", "family": "metallic compounds on silicon and germanium", "design": {"semiconductor": "Ge", "face": "(001)", "contact": "Ti3Pd5"}, "name": "Ti₃Pd₅ on Ge(001)", "semiconductor": "Ge", "semiconductor_face": "(001)", "contact": "Ti3Pd5", "contact_structure": "relaxed from COD 1522190", "contact_space_group": "P4/mmm", "spin": "none, so any magnetic order is left out", "terminating_element": null, "segregated_element": null, "method": "Periodic cells of alternating semiconductor and contact, each with two interfaces and its own orientation of the contact, which takes the strain. The learned potential PET-MAD chose each cell's endings and arrangement. Our DFT code then relaxed all but the semiconductor's middle in r²SCAN (PAW, 480 eV). A barrier joins r²SCAN's Fermi level to the bulk's HSE06 band edges through the electrostatic potential in that middle, with spin–orbit coupling in the valence edge. It and the interface energy are means of the cell's two interfaces. The interface energy is against the bulk semiconductor and the strained contact, whose strain energy is the learned potential's, at the chemical potentials given, which are in the middle of any range that is left free, and against the pure element for any added atoms. That with no reservoir has each cell at the potentials that favour it least, of those that the two crystals allow. A relaxation has settled once its forces are under 0.12 eV/Å and the next step promises under 0.03 eV, or once they are under 0.35 eV/Å and two steps have gained under 0.03 eV.", "check_against_measurements": {"summary": "This method failed its comparison with measurements on such contacts. Against published barriers of 12 compound contacts on Si and Ge, half of them sputtered nitrides and most with one reading, it was 0.30 eV off (root mean square). The difference between two contacts was 0.36 eV off, which is worse than the 0.26 eV of predicting none, and had the right sign in only 7 of 18 pairs that differ by 0.2 eV or more. Three of the nitrides, including the worst miss, had an amorphous layer at the interface, which the calculation lacks, but it fails without them too. SiGe and interface energies are unchecked. So these values are this method's, and aren't known to be a real contact's.", "properties": {}}, "known_limit": "In the comparison with measurements, six of the seven contacts on Ge whose electron barriers were calculated under 0.35 eV measure 0.49 to 0.60 eV. So a low calculated electron barrier on Ge, or a high one for holes, is probably not a real contact's.", "notes": ["every interface is clean and at 0 K; the search lets the outer 3 to 4 Å of each crystal mix, which for a reactive metal can take up most or all of the contact, as that may be only 11 Å thick", "the search is short and can miss the lowest arrangement, and the barriers have no image lowering or band bending", "the k-mesh is shifted to leave out the zone's centre, so states at a band's very edge aren't sampled; a negative barrier means that the Fermi level lies in the band, and its size is rough", "VASP supplied the band edges' small steps from the k-mesh to the true extrema, and the spin–orbit shift"], "caution": "Some of these results are doubtful; see the notes after them.", "electron_barrier_eV": 0.58, "hole_barrier_eV": 0.07, "hse06_band_gap_eV": 0.65, "interface_energy_J_per_m2": 0.41, "interface_energy_with_no_reservoir_J_per_m2": 1.02, "values_are": "means over the cells", "cells_without_a_result": 0, "barrier_standard_error_eV": 0.14, "barrier_standard_error_is": "from the 0.14 eV by which such a contact's cells usually scatter", "chemical_potentials_against_the_elements_eV": {"Ge": 0.0, "Ti": -0.86, "Pd": -0.51}, "cells": [{"contact_face": "(001)", "contact_strains_percent": [-3.1, -3.1], "area_angstrom2": 80.5, "formula": "Ge78Pd52Ti24", "electron_barrier_eV": 0.58, "hole_barrier_eV": 0.07, "interface_energy_J_per_m2": 0.41, "rough_electron_barriers_at_the_semiconductors_upper_and_lower_faces_from_the_field_in_its_middle_eV": [0.51, 0.66], "depth_of_the_deepest_atom_whose_bonding_differs_from_the_bulks_angstrom": 4.3, "k_mesh": [4, 4, 1], "largest_force_eV_per_angstrom": 0.094, "relaxation_settled": true, "thickest_mixed_layer_angstrom": 1.9, "contact_atoms": 76, "contact_atoms_over_3.6_angstrom_from_the_semiconductors": 39, "structure_from_the_learned_potential": {"lattice_angstrom": [[4.013, 8.027, 0.0], [-8.027, 4.013, 0.0], [-1.389, 0.327, 35.956]], "species": ["Pd", "Pd", "Pd", "Pd", "Pd", "Pd", "Pd", "Pd", "Ti", "Ti", "Ti", "Ti", "Ti", "Ti", "Ti", "Ti", "Ge", "Pd", "Pd", "Pd", "Pd", "Ge", "Pd", "Ge", "Pd", "Pd", "Pd", "Pd", "Pd", "Ge", "Ge", "Ge", "Ge", "Ge", "Ge", "Ge", "Ge", "Ge", "Ge", "Ge", "Ge", "Ge", "Ge", "Ge", "Ge", "Ge", "Ge", "Ge", "Ge", "Ge", "Ge", "Ge", "Ge", "Ge", "Ge", "Ge", "Ge", "Ge", "Ge", "Ge", "Ge", "Ge", "Ge", "Ge", "Ge", "Ge", "Ge", "Ge", "Ge", "Ge", "Ge", "Ge", "Ge", "Ge", "Ge", "Ge", "Ge", "Ge", "Ge", "Ge", "Ge", "Ge", "Ge", "Ge", "Ge", "Ge", "Ge", "Ge", "Ge", "Ge", "Ge", "Ge", "Ge", "Ge", "Ge", "Ge", "Ge", "Ge", "Ge", "Pd", "Ge", "Pd", "Ge", "Ge", "Ge", "Ge", "Pd", "Pd", "Pd", "Pd", "Pd", "Pd", "Pd", "Pd", "Ti", "Ti", "Ti", "Ti", "Ti", "Ti", "Ti", "Ti", "Pd", "Pd", "Pd", "Pd", "Pd", "Pd", "Pd", "Pd", "Pd", "Pd", "Pd", "Pd", "Pd", "Pd", "Pd", "Pd", "Ti", "Ti", "Ti", "Ti", "Ti", "Ti", "Ti", "Ti", "Pd", "Pd", "Pd", "Pd", "Pd", "Pd", "Pd", "Pd"], "cartesian_positions_angstrom": [[0.091, 7.618, -14.01], [-2.693, 6.782, -13.99], [1.129, 4.59, -13.964], [-1.762, 3.678, -13.931], [-0.582, 0.555, -13.888], [-4.736, 2.818, -13.893], [-5.746, 5.683, -13.884], [-3.682, 9.884, -13.865], [-2.682, 1.547, -12.812], [-4.761, 7.782, -12.745], [2.116, 6.663, -12.758], [-1.748, 8.803, -12.64], [-3.704, 4.83, -12.595], [0.214, 2.577, -12.572], [-0.8, 5.622, -12.48], [-6.663, 3.787, -12.18], [-4.357, 2.682, -11.205], [1.208, 4.591, -11.189], [-2.676, 6.875, -11.198], [0.157, 7.693, -11.198], [-1.795, 3.445, -11.12], [-4.14, 9.82, -11.089], [3.017, 8.375, -10.999], [-5.858, 6.051, -10.918], [-2.036, 9.498, -9.934], [-4.137, 4.771, -9.756], [-0.876, 5.568, -9.568], [-4.586, 7.837, -9.557], [0.867, 9.595, -9.292], [2.158, 7.587, -8.668], [1.556, 5.121, -8.753], [-1.999, 7.501, -8.531], [-1.998, 3.642, -8.53], [-5.986, 3.505, -8.523], [0.072, 8.103, -7.203], [-3.964, 12.009, -7.156], [-0.003, 4.132, -7.107], [-4.015, 4.026, -7.098], [-4.051, 7.952, -7.142], [-0.011, 10.036, -5.684], [-4.032, 6.014, -5.665], [-3.994, 10.002, -5.718], [0.028, 2.017, -5.739], [-0.01, 6.113, -5.665], [2.007, 6.02, -4.257], [-2.007, 2.007, -4.257], [-2.007, 6.02, -4.257], [-2.007, 10.033, -4.257], [-6.02, 6.02, -4.257], [2.007, 8.027, -2.838], [-2.007, 4.013, -2.838], [-2.007, 8.027, -2.838], [-6.02, 4.013, -2.838], [-6.02, 8.027, -2.838], [-4.013, 8.027, -1.419], [0.0, 0.0, -1.419], [0.0, 4.013, -1.419], [0.0, 8.027, -1.419], [-4.013, 4.013, -1.419], [-4.013, 10.033, 0.0], [0.0, 2.007, 0.0], [0.0, 6.02, 0.0], [0.0, 10.033, 0.0], [-4.013, 6.02, 0.0], [-2.007, 6.02, 1.419], [-2.007, 10.033, 1.419], [-6.02, 6.02, 1.419], [2.007, 6.02, 1.419], [-2.007, 2.007, 1.419], [-2.007, 8.027, 2.838], [-6.02, 4.013, 2.838], [-6.02, 8.027, 2.838], [2.007, 8.027, 2.838], [-2.007, 4.013, 2.838], [0.0, 4.013, 4.257], [0.0, 8.027, 4.257], [-4.013, 4.013, 4.257], [-4.013, 8.027, 4.257], [0.0, 0.0, 4.257], [0.014, 6.006, 5.694], [-0.001, 10.035, 5.694], [-4.028, 6.021, 5.694], [-4.041, 10.021, 5.666], [0.019, 2.026, 5.682], [-2.051, 10.023, 7.09], [-2.008, 6.008, 7.106], [-1.98, 2.027, 7.11], [2.017, 5.932, 7.143], [-6.028, 6.083, 7.159], [2.053, 7.995, 8.443], [-6.136, 4.027, 8.466], [-2.054, 7.999, 8.528], [-2.024, 4.039, 8.578], [-5.96, 8.012, 8.707], [0.032, 8.082, 9.791], [-4.139, 3.946, 9.837], [3.966, 7.976, 9.954], [-3.726, 7.9, 10.361], [-0.582, 3.994, 10.597], [1.803, 4.302, 11.058], [-0.11, 10.0, 11.38], [-2.151, 6.004, 11.44], [-3.564, 10.101, 11.523], [-0.65, 1.718, 11.591], [0.517, 6.683, 11.706], [-4.617, 5.294, 11.82], [-4.152, 7.455, 12.982], [-5.806, 3.104, 13.003], [1.542, 8.871, 13.01], [-6.705, 6.119, 13.025], [-1.246, 8.24, 13.052], [-2.993, 3.698, 13.061], [-0.156, 4.716, 13.077], [2.546, 6.05, 13.122], [3.924, 8.067, 14.188], [-2.177, 6.009, 14.249], [-3.185, 9.257, 14.53], [-1.061, 2.8, 14.53], [-4.952, 5.067, 14.621], [0.674, 6.982, 14.659], [1.88, 4.058, 14.728], [-0.128, 10.006, 14.739], [-4.041, 7.134, 15.834], [-2.161, 11.188, 15.85], [-0.28, 4.937, 15.859], [1.958, 8.896, 15.853], [0.939, 1.924, 15.841], [2.869, 6.193, 15.878], [-3.0, 3.991, 15.877], [-1.319, 7.988, 15.862], [-2.176, 6.014, 17.587], [-1.088, 2.886, 17.555], [1.884, 4.061, 17.516], [-5.023, 5.103, 17.533], [-0.126, 9.972, 17.508], [0.728, 6.983, 17.533], [3.945, 8.077, 17.611], [-3.164, 9.164, 17.552], [-3.122, 3.952, 18.915], [1.86, 8.96, 18.93], [0.939, 2.047, 18.961], [-2.063, 11.093, 18.925], [-1.197, 8.025, 18.966], [-0.168, 4.966, 18.936], [2.843, 6.081, 18.915], [-4.129, 7.112, 18.963], [-2.181, 5.941, 20.293], [-1.156, 2.898, 20.326], [1.884, 4.115, 20.368], [-5.094, 5.079, 20.322], [-0.103, 9.963, 20.366], [0.815, 6.98, 20.358], [3.962, 8.062, 20.297], [-3.166, 9.205, 20.326]]}, "structure_relaxed_in_r2scan": {"lattice_angstrom": [[4.013, 8.027, 0.0], [-8.027, 4.013, 0.0], [-1.393, 0.349, 35.935]], "species": ["Pd", "Pd", "Pd", "Pd", "Pd", "Pd", "Pd", "Pd", "Ti", "Ti", "Ti", "Ti", "Ti", "Ti", "Ti", "Ti", "Ge", "Pd", "Pd", "Pd", "Pd", "Ge", "Pd", "Ge", "Pd", "Pd", "Pd", "Pd", "Pd", "Ge", "Ge", "Ge", "Ge", "Ge", "Ge", "Ge", "Ge", "Ge", "Ge", "Ge", "Ge", "Ge", "Ge", "Ge", "Ge", "Ge", "Ge", "Ge", "Ge", "Ge", "Ge", "Ge", "Ge", "Ge", "Ge", "Ge", "Ge", "Ge", "Ge", "Ge", "Ge", "Ge", "Ge", "Ge", "Ge", "Ge", "Ge", "Ge", "Ge", "Ge", "Ge", "Ge", "Ge", "Ge", "Ge", "Ge", "Ge", "Ge", "Ge", "Ge", "Ge", "Ge", "Ge", "Ge", "Ge", "Ge", "Ge", "Ge", "Ge", "Ge", "Ge", "Ge", "Ge", "Ge", "Ge", "Ge", "Ge", "Ge", "Ge", "Pd", "Ge", "Pd", "Ge", "Ge", "Ge", "Ge", "Pd", "Pd", "Pd", "Pd", "Pd", "Pd", "Pd", "Pd", "Ti", "Ti", "Ti", "Ti", "Ti", "Ti", "Ti", "Ti", "Pd", "Pd", "Pd", "Pd", "Pd", "Pd", "Pd", "Pd", "Pd", "Pd", "Pd", "Pd", "Pd", "Pd", "Pd", "Pd", "Ti", "Ti", "Ti", "Ti", "Ti", "Ti", "Ti", "Ti", "Pd", "Pd", "Pd", "Pd", "Pd", "Pd", "Pd", "Pd"], "cartesian_positions_angstrom": [[0.109, 7.617, -14.008], [-2.685, 6.753, -13.97], [1.136, 4.579, -13.945], [-1.756, 3.665, -13.903], [-0.61, 0.573, -13.854], [-4.701, 2.775, -13.9], [-5.752, 5.682, -13.857], [-3.712, 9.848, -13.846], [-2.687, 1.534, -12.777], [-4.746, 7.779, -12.721], [2.116, 6.649, -12.757], [-1.747, 8.784, -12.652], [-3.704, 4.832, -12.616], [0.206, 2.595, -12.532], [-0.779, 5.617, -12.453], [-6.671, 3.76, -12.263], [-4.427, 2.723, -11.213], [1.268, 4.605, -11.177], [-2.683, 6.862, -11.189], [0.15, 7.719, -11.217], [-1.868, 3.462, -11.123], [-4.137, 9.854, -11.049], [3.022, 8.312, -10.992], [-5.854, 6.018, -10.933], [-2.024, 9.474, -9.943], [-4.175, 4.73, -9.704], [-0.837, 5.548, -9.622], [-4.555, 7.82, -9.545], [0.865, 9.592, -9.342], [2.143, 7.576, -8.688], [1.572, 5.09, -8.725], [-1.98, 7.469, -8.563], [-1.989, 3.641, -8.537], [-5.963, 3.416, -8.432], [0.052, 8.06, -7.19], [-3.994, 12.031, -7.171], [-0.011, 4.118, -7.088], [-3.989, 4.036, -7.077], [-4.033, 7.975, -7.138], [-0.011, 10.011, -5.689], [-4.033, 6.03, -5.661], [-3.994, 10.018, -5.72], [0.028, 2.011, -5.729], [-0.012, 6.089, -5.647], [2.007, 6.02, -4.257], [-2.007, 2.007, -4.257], [-2.007, 6.02, -4.257], [-2.007, 10.033, -4.257], [-6.02, 6.02, -4.257], [2.007, 8.027, -2.838], [-2.007, 4.013, -2.838], [-2.007, 8.027, -2.838], [-6.02, 4.013, -2.838], [-6.02, 8.027, -2.838], [-4.013, 8.027, -1.419], [0.0, 0.0, -1.419], [0.0, 4.013, -1.419], [0.0, 8.027, -1.419], [-4.013, 4.013, -1.419], [-4.013, 10.033, 0.0], [0.0, 2.007, 0.0], [0.0, 6.02, 0.0], [0.0, 10.033, 0.0], [-4.013, 6.02, 0.0], [-2.007, 6.02, 1.419], [-2.007, 10.033, 1.419], [-6.02, 6.02, 1.419], [2.007, 6.02, 1.419], [-2.007, 2.007, 1.419], [-2.007, 8.027, 2.838], [-6.02, 4.013, 2.838], [-6.02, 8.027, 2.838], [2.007, 8.027, 2.838], [-2.007, 4.013, 2.838], [0.0, 4.013, 4.257], [0.0, 8.027, 4.257], [-4.013, 4.013, 4.257], [-4.013, 8.027, 4.257], [0.0, 0.0, 4.257], [0.011, 6.005, 5.681], [-0.001, 10.035, 5.696], [-4.028, 6.019, 5.681], [-4.04, 10.019, 5.656], [0.017, 2.03, 5.676], [-2.059, 10.014, 7.079], [-2.011, 5.999, 7.079], [-1.973, 2.031, 7.105], [2.015, 5.935, 7.124], [-6.026, 6.08, 7.141], [2.054, 7.998, 8.431], [-6.15, 4.018, 8.448], [-2.044, 7.982, 8.502], [-2.031, 4.047, 8.57], [-5.918, 8.016, 8.688], [0.042, 8.084, 9.792], [-4.158, 3.931, 9.82], [3.964, 7.961, 9.956], [-3.666, 7.895, 10.39], [-0.598, 4.003, 10.616], [1.814, 4.307, 11.026], [-0.104, 10.002, 11.386], [-2.144, 6.0, 11.507], [-3.541, 10.08, 11.502], [-0.63, 1.73, 11.564], [0.575, 6.718, 11.726], [-4.672, 5.246, 11.819], [-4.164, 7.43, 12.958], [-5.841, 3.074, 12.995], [1.587, 8.912, 13.004], [-6.721, 6.151, 13.014], [-1.206, 8.26, 13.066], [-3.039, 3.695, 13.083], [-0.157, 4.733, 13.07], [2.593, 6.053, 13.117], [3.921, 8.081, 14.224], [-2.17, 6.016, 14.222], [-3.174, 9.221, 14.534], [-1.081, 2.857, 14.558], [-4.999, 5.066, 14.614], [0.708, 6.992, 14.651], [1.885, 4.073, 14.72], [-0.128, 10.014, 14.746], [-4.042, 7.109, 15.805], [-2.152, 11.166, 15.825], [-0.272, 4.97, 15.847], [1.948, 8.923, 15.835], [0.932, 1.944, 15.821], [2.879, 6.181, 15.863], [-3.019, 4.026, 15.871], [-1.299, 7.974, 15.845], [-2.181, 6.03, 17.593], [-1.089, 2.906, 17.549], [1.88, 4.06, 17.503], [-5.053, 5.093, 17.536], [-0.131, 9.981, 17.5], [0.756, 6.997, 17.53], [3.95, 8.077, 17.599], [-3.157, 9.149, 17.546], [-3.124, 3.966, 18.917], [1.873, 8.979, 18.919], [0.93, 2.049, 18.975], [-2.072, 11.09, 18.949], [-1.191, 8.032, 18.971], [-0.168, 4.981, 18.936], [2.847, 6.079, 18.911], [-4.134, 7.11, 18.962], [-2.18, 5.95, 20.288], [-1.158, 2.922, 20.318], [1.884, 4.114, 20.363], [-5.093, 5.087, 20.326], [-0.075, 9.969, 20.364], [0.83, 7.001, 20.356], [3.943, 8.06, 20.307], [-3.181, 9.187, 20.32]]}}], "notes_on_the_results": {"notes": ["at hole barriers under 0.02 eV the Fermi level is inside r²SCAN's own valence band, whose holes may hold the barrier up", "in its cell the two crystals have mixed, so the interface isn't abrupt: the barrier there is that of the mixed layer found, and not of the contact's own crystal and face, and the interface energy includes the heat of that reaction, as far as this thin cell and short search let it go", "the search could add or remove atoms at the chemical potentials given, as if from a reservoir, and the interface energy includes what that gained; had the two crystals been their only source, with pure elements left over, the same cells would give 1.02 J/m², or less if those elements reacted in turn"]}, "run_times": ["structure search with the learned potential PET-MAD (154 atoms): 652 s on 16 vCPUs (Intel Xeon).", "r²SCAN relaxation in our DFT code (154 atoms): 238 s on 16 vCPUs (AMD EPYC).", "r²SCAN single point in our DFT code (154 atoms): 865 s on 60 vCPUs (AMD EPYC)."]}